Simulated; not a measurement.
{"formula": "La3Zn8In3", "space_group": "Immm", "property": "electric field gradients and quadrupole couplings", "method": {"name": "r²SCAN", "program": "dft", "known_error": "In our tests on 74 crystals, 83 quadrupole couplings of various elements lay typically 10% from the measured ones, and within 25% four times in five, though small ones can be far off."}, "notes": ["The gradients are for atoms at rest. Vzz is the tensor's principal value of largest size. A coupling is the size of eQVzz/h, for the isotope's tabulated quadrupole moment Q (Stone, IAEA, INDC(NDS)-0833, 2021). A site's number counts its element's sites in the structure's order.", "Spin–orbit coupling is left out, which can move the gradients at and beside In. In our tests it moved some heavy elements' by next to nothing, and Bi's in Bi₂Se₃ by over half."], "caution": "Some of these results are doubtful; see the notes after them.", "values": {"sites": {"La1": {"Vzz_1e21_V_per_m2": -6.53, "asymmetry": 0.68, "isotope": "139La", "quadrupole_coupling_size_MHz": 32.5, "highest_NQR_line_MHz": 6.63}, "La2": {"Vzz_1e21_V_per_m2": -6.35, "asymmetry": 0.97, "isotope": "139La", "quadrupole_coupling_size_MHz": 31.6, "highest_NQR_line_MHz": 6.09}, "Zn1": {"Vzz_1e21_V_per_m2": 4.16, "asymmetry": 0.83, "isotope": "67Zn", "quadrupole_coupling_size_MHz": 12.3, "highest_NQR_line_MHz": 3.34}, "Zn2": {"Vzz_1e21_V_per_m2": -0.5, "asymmetry": 0.39, "isotope": "67Zn", "quadrupole_coupling_size_MHz": 1.48, "highest_NQR_line_MHz": 0.432}, "In1": {"Vzz_1e21_V_per_m2": 8.32, "asymmetry": 0.89, "Vzz_axis": "along b", "isotope": "115In", "quadrupole_coupling_size_MHz": 155, "highest_NQR_line_MHz": 24.1}, "In2": {"Vzz_1e21_V_per_m2": 9.59, "asymmetry": 0.02, "Vzz_axis": "along a", "isotope": "115In", "quadrupole_coupling_size_MHz": 179, "highest_NQR_line_MHz": 29.8}}}, "structure": {"cell": {"a": 4.475, "b": 9.821, "c": 13.577}, "sites": [["La", "2a", 0, 0, 0], ["La", "4i", 0, 0, 0.3053], ["Zn", "8l", 0, 0.2629, 0.1569], ["Zn", "8l", 0, 0.3719, 0.3353], ["In", "2d", 0.5, 0, 0.5], ["In", "4h", 0, 0.222, 0.5]], "relaxed_in": "r²SCAN", "starting_structure": "a calculated one from the Alexandria database"}, "ground_state": {"method": "r²SCAN", "program": "dft", "energy_above_hull_meV_per_atom": 41, "magnetic_order": "none"}, "notes_on_the_results": {"notes": ["By Löwdin's projections, In1's p orbital along the axis of Vzz holds 0.73 electrons, and the two across it 0.83 each on average; In2's p orbital along the axis of Vzz holds 0.84 electrons, and the two across it 0.98 each on average. These counts move charge from anions to cations, so they compare only between sites with like neighbours, and to about 0.03 electron. In our tests an imbalance of under 0.2 electron followed the gradient poorly.", "At La1, La2, Zn1 and Zn2, a coarser mesh of k-points may change the gradient by up to a quarter, or by 0.04 × 10²¹ V/m² where it is small.", "Where the asymmetry is near 1, Vzz's sign and axis say little."]}, "run_times": {"this_property": ["r²SCAN single point with electric field gradients, 2 runs (14 atoms): 14 s (288 k-points) and 24 s (675 k-points) on 16 vCPUs (AMD EPYC).", "r²SCAN single point (14 atoms, 288 k-points): 9 s on 16 vCPUs (AMD EPYC).", "Together these used 13 vCPU-minutes."]}}